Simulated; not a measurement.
{"formula": "Bi4Te3Se3", "space_group": "Cm", "property": "refractive index and optical absorption", "method": {"name": "r²SCAN with spin–orbit coupling, by independent particles, with the shift that would give HSE06's gap without the coupling, and without excitons, local fields or phonons", "program": "dft", "known_error": "In our tests it missed 15 measured gaps of compounds of Tl, Pb or Bi by 0.4 eV on average, mostly too low, and eight refractive indices were 4% too high."}, "notes": ["Each transition is smeared by 0.1 eV, which limits how well an onset is placed.", "The remaining notes are on the crystal's structure and ground state.", "The ground state's two gaps alone don't show whether spin–orbit coupling has inverted the bands.", "Without spin–orbit coupling, the gap in r²SCAN+rVV10 of a compound of Pb, Bi or Po can be far wider than the real one, as it is in PbTe and Bi₂Te₃.", "With spin–orbit coupling a gap in r²SCAN+rVV10 is usually too narrow, unless the bands are inverted, so it needn't be nearer the real one than the gap without."], "caution": "Some of these results are doubtful; see the notes after them.", "values": {"refractive_index_at_long_wavelengths": 5.34, "electronic_permittivity": 28.5, "refractive_index_at_589_nm": 4.87, "refractive_index_at_589_nm_by_polarisation": {"along c": 4.6, "along b": 4.63, "perpendicular to the bc plane": 5.4}, "birefringence_at_long_wavelengths": 0.861, "birefringence_at_589_nm": 0.806, "abbe_number": null, "onset_of_direct_absorption_at_1_per_μm_eV": 0.36, "onset_above_band_gap_eV": 0.03, "onset_of_direct_absorption_at_10_per_μm_eV": 0.99, "direct_absorption_at_589_nm_per_μm": 75, "efficiency_of_an_ideal_solar_cell_0.5_μm_thick_by_direct_absorption_percent": 6.1}, "structure": {"cell": {"a": 20.549, "b": 4.264, "c": 7.378, "beta": 96.98}, "sites": [["Bi", "2a", 0, 0, 0], ["Bi", "2a", 0.1828, 0, 0.3901], ["Bi", "2a", 0.4979, 0, 0.4997], ["Bi", "2a", 0.6821, 0, 0.8997], ["Te", "2a", 0.4124, 0, 0.8071], ["Te", "2a", 0.7687, 0, 0.5904], ["Te", "2a", 0.9117, 0, 0.3011], ["Se", "2a", 0.092, 0, 0.6976], ["Se", "2a", 0.2568, 0, 0.0873], ["Se", "2a", 0.5904, 0, 0.1982]], "relaxed_in": "r²SCAN+rVV10", "starting_structure": "a calculated one from the Alexandria database"}, "ground_state": {"method": "r²SCAN+rVV10", "program": "dft", "energy_above_hull_meV_per_atom": 1, "magnetic_order": "none"}, "notes_on_the_results": {"notes": ["Every transition is moved up by 0.14 eV, which without the coupling would make the least direct gap 0.66 eV, as in HSE06. The coupling narrows r²SCAN's least direct gap by 0.30 eV, to 0.21 eV, which the shift makes 0.36 eV. It narrows r²SCAN's band gap by 0.33 eV, and the same change turns the 0.66 eV in HSE06 into 0.33 eV.", "Some polarisation reaches 1 per μm at 0.36 eV, and at 0.46 eV all of them do, a spread of 0.11 eV. The first polarisation lies along b and the last along a, 90° apart.", "Up to 7 eV, the mean ε₂, smoothed, has a peak of 34 at 2.0 eV.", "Light of 589 nm lies above the direct gap, so the index there is the real part of a complex one, which we haven't tested and which can change fast with the wavelength. The mean index doesn't rise from 656 nm to 486, where it is 5.54 and 3.54, so it has no Abbe number.", "Sunlight (AM1.5G) offers 68.5 mA/cm² above the band gap of 0.33 eV, of which a film 500 nm thick on a mirror, with no reflection at its front, absorbs 67.2. With only the radiative loss of a perfect absorber with that gap, a film's efficiency would be 6.1%.", "Without the coupling, by the same functional and shift, absorption would reach 1 per μm at 1.11 eV, which is 0.45 eV above its band gap of 0.66 eV; the spread between polarisations would be 0.20 eV; at 589 nm the absorption would be 41 per μm and the index 6.30; a film's efficiency would be 16.3%.", "Local fields would lower the index and the absorption most for light polarised perpendicular to its layers. In our tests on four layered semiconductors, that index less the one within the layers was 0.2 to 0.6 too high, so a large birefringence may be half the real one, and a small one many times too small or of the wrong sign. The coupling could be strong enough here to have inverted the bands, which this crystal's symmetry wouldn't show. If it has, this isn't an ordinary insulator's spectrum.", "HSE06's own gap with the coupling is 0.20 eV, where this spectrum takes 0.33."]}, "run_times": {"this_property": ["r²SCAN single point, 2 runs (10 atoms): 12 s (36 k-points) and 26 s (135 k-points) on 4 vCPUs (AMD EPYC).", "r²SCAN single point with band energies (10 atoms, 100 k-points, bands at 127 k-points): 24 s on 16 vCPUs (AMD EPYC).", "r²SCAN single point with band energies (10 atoms, 100 k-points, bands at 5 k-points): 21 s on 4 vCPUs (AMD EPYC).", "HSE06 single point with band energies (10 atoms, 64 k-points, bands at 5 k-points): 47 s on 16 vCPUs (AMD EPYC).", "r²SCAN+SOC single point with band energies (10 atoms, 60 k-points, with a search for the band edges over many further k-points): 33 s on 16 vCPUs (AMD EPYC).", "r²SCAN+SOC ground state and band symmetries (10 atoms, 144 k-points): 2.5 min on 16 vCPUs (AMD EPYC).", "r²SCAN+SOC single point with independent-particle optics (10 atoms, 135 k-points, 1,080-point k-mesh for the optics, 112 empty bands): 24 min on 32 vCPUs (AMD EPYC).", "r²SCAN single point with independent-particle optics (10 atoms, 135 k-points, 1,080-point k-mesh for the optics, 56 empty bands): 4.3 min on 16 vCPUs (AMD EPYC).", "r²SCAN single point with independent-particle optics (10 atoms, 135 k-points, 56 empty bands): 23 min on 4 vCPUs (AMD EPYC).", "Together these used 16 vCPU-hours."]}}